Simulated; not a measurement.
{"formula": "Ni5Si", "space_group": "C2/m", "property": "relaxed structure and formation energy", "method": {"name": "r²SCAN", "program": "dft", "known_error": "On magnetic metals in our tests, it missed measured formation enthalpies by 0.08 eV per atom and volumes by 2% on average. Its competing phases and elements may have used any of our builds. Put on one zero, their energies agreed within 0.13 meV per atom in nine of ten, but about one magnetic run in fifty ended in another state."}, "notes": ["A learned potential took the relaxation's first steps, and DFT finished it. No distortion of lower symmetry was looked for, except any that an order of spins or orbitals brings, so the crystal may be unstable against one.", "The hull is built from a list of measured and predicted phases of these elements, in the same method. Most of those were relaxed by a learned potential and then loosely by DFT, which in a few left the potential's cell as it was.", "In our tests the cohesive energies of 22 transition metals missed by 0.4 eV per atom on average, and a compound carries its elements' errors in proportion.", "The states at the Fermi level are averaged over about 0.1 eV.", "A label such as Ni1 counts that element's sites, in the structure's order.", "The formation energy is relative to ferromagnetic fcc Ni and diamond Si."], "caution": "Some of these results are doubtful; see the notes after them.", "values": {"formation_energy_eV_per_atom": -0.254, "energy_above_hull_meV_per_atom": 38, "cohesive_energy_eV_per_atom": 4.91, "band_gap_eV": 0.0, "states_at_fermi_level_per_eV_per_atom": 0.86, "unenhanced_sommerfeld_coefficient_mJ_per_K2_per_mol_of_atoms": 2.03, "density_g_per_cm3": 8.52, "volume_Å3_per_atom": 10.44, "magnetic_order": "ferromagnetic", "kind_of_order_is_decided_in_this_method": true, "net_moment_μB_per_formula_unit": 1.71, "dimensions_of_bonding": 3, "is_polar": false, "nearest_neighbours_Å": {"Ni–Ni": 2.42, "Ni–Si": 2.43}, "neighbours": {"Ni1": "10 Ni (4 at 2.44, 4 at 2.47 and 2 at 2.48 Å) and 2 Si at 2.45 Å [cuboctahedron]", "Ni2": "9 Ni at 2.42 to 2.47 Å and 3 Si (1 at 2.43 and 2 at 2.45 Å) [cuboctahedron]", "Ni3": "10 Ni at 2.42 to 2.50 Å and 2 Si at 2.45 Å [cuboctahedron]", "Si": "12 Ni (2 at 2.43 and 10 at 2.45 Å) [cuboctahedron]"}, "shortest_distances_of_other_pairs_Å": {"Si–Si": 3.49}, "lowest_mixture_of_other_formulas": [{"formula": "Ni3Si", "space_group": "Pm-3m", "share_of_atoms": 0.667, "formation_energy_eV_per_atom": -0.437, "structure_is_from": "the Materials Project"}, {"formula": "Ni", "share_of_atoms": 0.333}], "energy_above_that_mixture_meV_per_atom": 38}, "structure": {"cell": {"a": 7.7, "b": 3.495, "c": 4.891, "beta": 107.78}, "sites": [["Ni", "2a", 0, 0, 0], ["Ni", "4i", 0.3318, 0, 0.6653], ["Ni", "4i", 0.3378, 0, 0.1698], ["Si", "2c", 0, 0, 0.5]], "relaxed_in": "r²SCAN", "before_relaxation": {"source": "a calculated one from the Alexandria database", "space_group": "C2/m", "cell": {"a": 7.778, "b": 3.524, "c": 4.959, "beta": 107.8}, "sites": [["Ni", "2a", 0, 0, 0], ["Ni", "4i", 0.3325, 0, 0.666], ["Ni", "4i", 0.3373, 0, 0.1707], ["Si", "2c", 0, 0, 0.5]]}}, "notes_on_the_results": {"notes": ["Another structure of this formula, one from Alexandria in space group Cmmm, lies 9 meV per atom below the crystal. That structure has a formation energy of −0.263 eV per atom and 10.5 Å³ per atom, and is listed with 6 atoms in its primitive cell. On its own mesh of k-points, that structure's gap is zero in r²SCAN.", "DFT often gives a metal weak moments that the real one lacks, so this one's may not be real."]}, "run_times": {"relaxation_and_ground_state": ["The learned potential PET-OMat, first guess at the structure, which DFT may not use (6 atoms): 7 s on 4 vCPUs (Intel Xeon).", "r²SCAN single point, 11 runs (6 atoms): from 8 s (480 k-points, light settings) to 21 s (480 k-points, spin-polarised, light settings) on 4 vCPUs (AMD EPYC), summing to 2.7 min.", "r²SCAN single point, 25 runs (spin-polarised): from 8 s (12 atoms, 240 k-points, light settings) to 27 s (24 atoms, 144 k-points, light settings) on 16 vCPUs (AMD EPYC), summing to 6.1 min.", "r²SCAN relaxation, 3 runs (spin-polarised): from 15 s (6 atoms, 576 k-points, 5 steps) to 16 s (12 atoms, 288 k-points, 6 steps) on 16 vCPUs (AMD EPYC), summing to 46 s.", "r²SCAN single point with band energies, 2 runs (6 atoms, 1,568 k-points, spin-polarised): 22 s (bands at 462 k-points) and 25 s (bands at 463 k-points) on 16 vCPUs (AMD EPYC).", "Together these used 2.2 vCPU-hours."]}}